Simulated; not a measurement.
{"formula": "Ag3Cr3TiS8", "space_group": "Cm", "property": "band gap", "method": {"name": "HSE06, without phonons or spin–orbit coupling", "program": "dft", "known_error": "In our tests on 44 magnetic insulators of 3d metals, HSE06 missed the measured gap, mostly an edge of absorption, by 0.7 eV on average, and was usually too wide."}, "notes": ["Whether the gap is direct is judged in the zone of the magnetic cell, which is twice as large as the crystal's primitive cell and folds its bands.", "HSE06 can open a false gap in a magnetic chalcogenide, pnictide or intermetallic compound of V, Cr, Fe, Co or Ni that is really a metal, or make a real gap far too wide: in one of our tests three times the measured one.", "The remaining notes are on the crystal's structure and ground state.", "r²SCAN can choose the wrong magnetic order, or give one to a crystal that really has none."], "structure": {"cell": {"a": 12.16, "b": 6.988, "c": 7.892, "beta": 121.06}, "sites": [["Ag", "2a", 0, 0, 0], ["Ag", "2a", 0.2659, 0, 0.072], ["Ag", "2a", 0.5414, 0, 0.9842], ["Cr", "2a", 0.8933, 0, 0.5272], ["Cr", "4b", 0.1446, 0.2517, 0.5314], ["Ti", "2a", 0.4145, 0, 0.5269], ["S", "2a", 0.1245, 0, 0.7179], ["S", "2a", 0.1664, 0, 0.3454], ["S", "2a", 0.6367, 0, 0.7419], ["S", "2a", 0.6651, 0, 0.3412], ["S", "4b", 0.3753, 0.2509, 0.725], ["S", "4b", 0.413, 0.2553, 0.3257]], "relaxed_in": "r²SCAN", "starting_structure": "a calculated one from the Alexandria database"}, "values": {"band_gap_eV": 1.54, "gap_type": "indirect, but nearly direct", "least_direct_gap_eV": 1.56}, "ground_state": {"method": "r²SCAN", "program": "dft", "energy_above_hull_meV_per_atom": 14, "band_gap_eV": 0.92, "magnetic_order": "antiferromagnetic", "kind_of_order_is_decided_in_this_method": false}, "notes_on_the_results": {"notes": ["The remaining notes are on the crystal's structure and ground state.", "The crystal's relaxation began in space group R-3m with 15 atoms in the primitive cell, and didn't keep that symmetry."]}, "run_times": {"this_property": ["HSE06 single point with band energies (30 atoms, 18 k-points, bands at 7 k-points, spin-polarised): 1.9 min on 32 vCPUs (AMD EPYC)."]}}